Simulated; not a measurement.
{"formula": "Gd2VZnAs2O2", "space_group": "P-4m2", "property": "electric field gradients and quadrupole couplings", "method": {"name": "r²SCAN", "program": "dft", "known_error": "In our tests on 74 crystals, none a known magnet or with a U, 83 quadrupole couplings lay typically 10% from the measured ones, but small ones can be far off, and in four salts with nearly degenerate d orbitals Fe's Mössbauer splittings were mostly 1.6 to 3 times too large."}, "notes": ["The gradients are for atoms at rest. Vzz is the tensor's principal value of largest size. A coupling is the size of eQVzz/h, for the isotope's tabulated quadrupole moment Q (Stone, IAEA, INDC(NDS)-0833, 2021). A site's number counts its element's sites in the structure's order.", "Spin–orbit coupling is left out, which can move the gradients at and beside Gd. In our tests it moved some heavy elements' by next to nothing, and Bi's in Bi₂Se₃ by over half.", "The gradient at Gd is less sure than the known error says: in our tests on three metals, Gd's was 0.4 to 1.6 times the measured one.", "The remaining notes are on the crystal's structure and ground state.", "r²SCAN can give a metal moments that are too large, or that the real one lacks, and can choose the wrong order."], "caution": "Some of these results are doubtful; see the notes after them.", "values": {"sites": {"Gd": {"Vzz_1e21_V_per_m2": 14.4, "asymmetry": 0.04, "isotope": "155Gd", "quadrupole_coupling_size_MHz": 441, "highest_NQR_line_MHz": 220}, "V": {"Vzz_1e21_V_per_m2": -0.55, "asymmetry": 0.07, "isotope": "51V", "quadrupole_coupling_size_MHz": 0.689, "highest_NQR_line_MHz": 0.148}, "Zn": {"Vzz_1e21_V_per_m2": 2.45, "asymmetry": 0.2, "isotope": "67Zn", "quadrupole_coupling_size_MHz": 7.22, "highest_NQR_line_MHz": 2.15}, "As": {"Vzz_1e21_V_per_m2": 8.86, "asymmetry": 0.92, "Vzz_axis": "at right angles to c", "isotope": "75As", "quadrupole_coupling_size_MHz": 66.7, "highest_NQR_line_MHz": 37.7}, "O1": {"Vzz_1e21_V_per_m2": 0.65, "asymmetry": 0.14, "isotope": "17O", "quadrupole_coupling_size_MHz": 0.4, "highest_NQR_line_MHz": 0.119}, "O2": {"Vzz_1e21_V_per_m2": 0.53, "asymmetry": 0.18, "isotope": "17O", "quadrupole_coupling_size_MHz": 0.329, "highest_NQR_line_MHz": 0.098}}}, "structure": {"cell": {"a": 3.977, "c": 8.901}, "sites": [["Gd", "2g", 0, 0.5, 0.3744], ["V", "1a", 0, 0, 0], ["Zn", "1b", 0.5, 0.5, 0], ["As", "2g", 0, 0.5, 0.8224], ["O", "1c", 0.5, 0.5, 0.5], ["O", "1d", 0, 0, 0.5]], "relaxed_in": "r²SCAN", "starting_structure": "a calculated one from the Open Quantum Materials Database"}, "ground_state": {"method": "r²SCAN", "program": "dft", "energy_above_hull_meV_per_atom": 56, "magnetic_order": "ferrimagnetic", "kind_of_order_is_decided_in_this_method": false}, "notes_on_the_results": {"notes": ["By Löwdin's projections, As's p orbital along the axis of Vzz holds 1.39 electrons, and the two across it 1.41 each on average. These counts move charge from anions to cations, so they compare only between sites with like neighbours, and to about 0.03 electron. In our tests an imbalance of under 0.2 electron followed the gradient poorly.", "At Gd, V, Zn, O1 and O2, a coarser mesh of k-points may change the gradient by up to a quarter, or by 0.04 × 10²¹ V/m² where it is small.", "The gradients are those of the magnetic state, whose order, uneven filling of the orbitals or slight distortion can give a site a gradient or an asymmetry that the structure's symmetry forbids. Where it makes a site's atoms differ, the largest is given. Vzz runs from +7.45 to +8.86 at As. An NQR line leaves out the hyperfine field of that order, which would split it.", "Where the asymmetry is near 1, Vzz's sign and axis say little.", "The remaining notes are on the crystal's structure and ground state.", "The magnetic order is undecided, since the lowest states are too close to rank with confidence.", "In its magnetic order, a distortion shifts atoms by up to 0.03 Å, which is averaged out in the structure that is given."]}, "run_times": {"this_property": ["r²SCAN single point with electric field gradients, 2 runs (8 atoms, spin-polarised): 2.7 min (1,320 k-points) and 5.0 min (2,700 k-points) on 16 vCPUs (Intel Xeon).", "r²SCAN single point (8 atoms, 800 k-points, spin-polarised): 1.9 min on 16 vCPUs (Intel Xeon).", "Together these used 2.5 vCPU-hours."]}}